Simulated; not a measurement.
{"property": "energy of a planar fault", "host": "Ge", "host_structure": "diamond-cubic", "fault": "coherent twin boundary on (1 1 1)", "condition": "−2% of biaxial strain", "series": ["The coherent twin boundary on (1 1 1) in diamond-cubic Ge, by biaxial strain"], "definition": "The energy is the excess over the perfect crystal, for each unit of the fault's area. The strain lies in the fault's plane, and the crystal is free along the normal.", "method": "r²SCAN, with plane waves and PAW, in a periodic cell of 44 atoms with no vacuum, and two boundaries in its 73 Å. The stacking defines the structure, so none was searched for. The atoms and the cell relaxed along the normal, keeping the threefold symmetry. The plane waves faded out smoothly about a cutoff of 360 eV, with Gaussian smearing of 0.01 eV, and energies are taken to zero width. It was relaxed on 7×7×1 k-points, and its energy is on 12×12×1. The DFT code's search for lower electronic states ran on each final structure, and included magnetic ones. HSE06, PBEsol and LDA repeated it as single points on r²SCAN's structures, at 300, 300 and 300 eV. The structures were scaled by 1.000 for PBEsol and 0.991 for LDA, which brings the pure host to that functional's own volume. HSE06 took the coarser mesh, and its energies add r²SCAN's change from that to the finer one. TASK gave band edges alone. There is no spin–orbit coupling, and no vibration or temperature. Neighbours are listed out to 3.00 Å, or to 1.22 times the nearest one's distance if that is more.", "known_errors": "Against measured intrinsic, I2 and single Shockley faults in 20 semiconductors, the median error was 10% (6 mJ/m²) in r²SCAN, 11% in HSE06, 18% in PBEsol and 29% in LDA. r²SCAN missed by a factor of 1.7 to 4.6 in ZnO, where it was low, and in GaN, InN, BeO, ZnS and ZnSe, where it was high. Other stackings' energies weren't checked. Cells half as long again moved 14 faults' energies by 1.2 mJ/m² (0.5%) on average, and at most by 9 (2.5%). The effect of strain or of carriers hasn't been checked against measurements.", "fault_energy_mJ_per_m2": {"r2SCAN": 25.3, "HSE06": 22.4, "PBEsol": 21.7, "LDA": 21.3}, "agreement": "The methods agree on the sign. They span 4, or 18% of their mean size.", "band_edges": {"about": "These are one-electron levels of the repeated cell, with no exciton. Each shift is from the perfect crystal's edge, aligned by the atoms' potentials midway between faults, and a narrowing over the gap means that the bands overlap. r²SCAN looked for the edges at the crystal's valleys and along lines of the plane's zone, and the other functionals took its best k-points, which are in the cell's first two reciprocal vectors. A share is a level's within 4 Å of a fault's middle, where 18% of the atoms lie. A level that the fault binds weakly or repels depends on the faults' spacing. A shift away from the gap comes from the repetition, and a lone fault has none. Against 12 measured falls of an exciton's energy at stacking faults, HSE06's narrowing had a median error of 23% (0.03 eV). It was within 15% for six of seven faults in 4H-SiC and 78% too large for the (4,1) fault, and 31 to 52% too small in GaN, ZnO and GaAs. Other boundaries' levels weren't checked. Cells half as long again moved five narrowings by 0.02 eV (14%) on average, and more than doubled 3C-SiC's, which is polar.", "HSE06": {"perfect_gap_eV": 0.692, "narrowing_eV": -0.031, "last_filled_level": {"shift_eV": 0.02, "share_near_a_fault": 0.28, "k_in_the_plane": [0.0, 0.0]}, "first_empty_level": {"shift_eV": 0.051, "share_near_a_fault": 0.18, "k_in_the_plane": [0.5, 0.0]}}, "r2SCAN": {"perfect_gap_eV": 0.351, "narrowing_eV": -0.036, "last_filled_level": {"shift_eV": 0.02, "share_near_a_fault": 0.28, "k_in_the_plane": [0.0, 0.0]}, "first_empty_level": {"shift_eV": 0.056, "share_near_a_fault": 0.18, "k_in_the_plane": [0.5, 0.0]}}, "TASK": {"perfect_gap_eV": 0.741, "narrowing_eV": -0.038, "last_filled_level": {"shift_eV": 0.018, "share_near_a_fault": 0.26, "k_in_the_plane": [0.0, 0.0]}, "first_empty_level": {"shift_eV": 0.056, "share_near_a_fault": 0.17, "k_in_the_plane": [0.5, 0.0]}}, "agreement_on_the_narrowing": "The methods agree on the sign. They span 0.007, or 20% of their mean size."}, "at_the_fault_r2SCAN": {"energy_for_each_cell_of_the_plane_meV": 21.1, "area_of_that_cell_ang2": 13.4, "on_the_coarser_mesh_mJ_per_m2": 24.7, "expansion_along_the_normal_ang": 0.005, "layers_by_cubic_or_hexagonal_stacking": "ccccchcccccccccchccccc", "nearest_inequivalent_atoms": [{"element": "Ge", "height_ang": -5.38, "stacking": "cubic", "neighbours_ang": "3 Ge at 2.423, 1 Ge at 2.453", "bader_charge_e": 0.0}, {"element": "Ge", "height_ang": -4.53, "stacking": "cubic", "neighbours_ang": "3 Ge at 2.423, 1 Ge at 2.450", "bader_charge_e": 0.0}, {"element": "Ge", "height_ang": -2.08, "stacking": "cubic", "neighbours_ang": "3 Ge at 2.425, 1 Ge at 2.450", "bader_charge_e": 0.0}, {"element": "Ge", "height_ang": -1.23, "stacking": "hexagonal", "neighbours_ang": "3 Ge at 2.425, 1 Ge at 2.470", "bader_charge_e": 0.0}]}, "perfect_crystal_r2SCAN": {"space_group": "Fd-3m (227)", "unstrained_cell_to_which_the_indices_refer": {"a_ang": 5.677, "b_ang": 5.677, "c_ang": 5.677, "alpha": 90.0, "beta": 90.0, "gamma": 90.0}, "bulk_modulus_at_fixed_shape_and_sites_GPa": 72, "unstrained_gap_eV": 0.36, "stress_xx_yy_zz_GPa_tension_positive": [-3.9, -3.9, 0.0], "atoms": [{"element": "Ge", "neighbours_ang": "3 Ge at 2.424, 1 Ge at 2.453", "bader_charge_e": 0.0}]}, "structure_r2SCAN": {"space_group": "P6_3/mmc (194)", "cell_ang": [[3.934, 0.0, 0.0], [1.967, 3.407, 0.0], [0.0, 0.0, 72.62]], "atoms_ang": ["Ge 0.000 0.000 -0.006", "Ge 0.000 0.000 2.448", "Ge 3.934 2.271 3.294", "Ge 3.934 2.271 5.747", "Ge 1.967 1.136 6.594", "Ge 1.967 1.136 9.047", "Ge 0.000 0.000 9.894", "Ge 0.000 0.000 12.347", "Ge 3.934 2.271 13.192", "Ge 3.934 2.271 15.642", "Ge 1.967 1.136 16.491", "Ge 1.967 1.136 18.961", "Ge 3.934 2.271 19.809", "Ge 3.934 2.271 22.260", "Ge 0.000 0.000 23.105", "Ge 0.000 0.000 25.558", "Ge 1.967 1.136 26.405", "Ge 1.967 1.136 28.858", "Ge 3.934 2.271 29.704", "Ge 3.934 2.271 32.158", "Ge 0.000 0.000 33.004", "Ge 0.000 0.000 35.458", "Ge 1.967 1.136 36.304", "Ge 1.967 1.136 38.757", "Ge 3.934 2.271 39.604", "Ge 3.934 2.271 42.057", "Ge 0.000 0.000 42.904", "Ge 0.000 0.000 45.357", "Ge 1.967 1.136 46.203", "Ge 1.967 1.136 48.656", "Ge 3.934 2.271 49.502", "Ge 3.934 2.271 51.952", "Ge 0.000 0.000 52.801", "Ge 0.000 0.000 55.271", "Ge 3.934 2.271 56.119", "Ge 3.934 2.271 58.569", "Ge 1.967 1.136 59.415", "Ge 1.967 1.136 61.868", "Ge 0.000 0.000 62.714", "Ge 0.000 0.000 65.168", "Ge 3.934 2.271 66.014", "Ge 3.934 2.271 68.468", "Ge 1.967 1.136 69.314", "Ge 1.967 1.136 71.767"]}, "run_times": ["r²SCAN relaxation of the perfect crystal, in the DFT code (2 atoms): 8 s on 8 vCPUs (AMD EPYC).", "r²SCAN relaxation of a fault, with single points of it and of the perfect crystal, in the DFT code (44 atoms): 351 s on 16 vCPUs (AMD EPYC).", "HSE06 single points on r²SCAN's structures, in the DFT code (44 atoms): 34 s on one H200.", "PBEsol search for the perfect crystal's volume, in the DFT code (2 atoms): 3 s on 8 vCPUs (AMD EPYC).", "PBEsol single points on r²SCAN's structures, in the DFT code (44 atoms): 124 s on 16 vCPUs (AMD EPYC).", "LDA search for the perfect crystal's volume, in the DFT code (2 atoms): 4 s on 8 vCPUs (AMD EPYC).", "LDA single points on r²SCAN's structures, in the DFT code (44 atoms): 114 s on 16 vCPUs (AMD EPYC).", "TASK single points on r²SCAN's structures, in the DFT code (44 atoms): 307 s on 16 vCPUs (AMD EPYC)."]}